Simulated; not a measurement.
{"material": "amorphous Ga₂O₃", "defect": "Ga vacancy", "method": "These results are calculated by density functional theory, in the hybrid HSE06 unless a key names another functional. The film is modelled by 6 periodic cells, with no surface, which were chosen from 8 for a low energy and a wide gap. First the learned potential PET-MAD-S 1.6 quenched them from the melt at about 50 K/ps, with springs to keep hot anions from pairing. r²SCAN then aged each by keeping whichever of over 100 local disturbances lowered it, and r²SCAN+rVV10 relaxed it to zero stress. Plain r²SCAN then relaxed its atoms once more. Each site is a random Ga atom of a cell. The film only relaxes about the defect, and isn't melted or annealed with it. The search can move the defect by a bond or more, and to another place at each charge. Our plane-wave PAW DFT code relaxed each charge at fixed volume and spin, first in r²SCAN (500 eV) from distorted starts and from the neighbouring charges' structures, and then in HSE06 (450 eV) from the best of those, at the k-point (¼, ¼, ¼), with Γ too for the band edges. Spin–orbit coupling and zero-point motion are left out. Charged cells have Kumagai and Oba's correction, and vertical levels that of Gake et al., both in our own code, with the film's dielectric constants from perturbation theory in r²SCAN, at Γ in one to three of its cells.", "known_error": "In our tests, mostly on vacancies, H and main-group guests in oxides and nitrides, a site's thermodynamic level in HSE06 moved by 0.05 eV in VASP at the same structures (root mean square), by 0.2 in a cell four times as large, and by 0.2 with 60% more starts, which moved a mean of six sites by 0.1. Most hardly moved, and a few by 1 eV or more. Those starts moved HSE06's vertical levels by 0.4 eV, and formation energies in both HSE06 and r²SCAN by 0.2, apart from two sites in Si₃N₄. Where we compared them, HSE06's gaps of such cells lay from about 1.5 eV under measured ones (SiO₂ and AlN) to about 1 over (Nb₂O₅), so whether a level near an edge is in a real film's gap isn't settled.", "check_against_measurements": "In HSE06, eleven vertical levels in amorphous oxides were 0.9 eV from measured absorption, photoemission and detrapping energies (root mean square), which misses our bar of 0.6, though an absorption also has the attraction that these leave out. The error in a change was 1.2 eV, against 2.1 for predicting none. HSE06's thermodynamic levels in two silicate glasses failed against redox potentials in melts: under 80% of pairs were in order, and changes were worse than predicting none. A melt compensates each charge and these cells don't, and the errors follow the defect's charge, by about 1 eV for each unit.", "definitions": "A level is the Fermi level at which two relaxed charges are equal in energy, whatever barrier lies between them. A vertical level keeps the atoms of its first charge, and has no attraction between electron and hole. Each method's edges are its own highest filled and lowest empty levels of the same cell with nothing added. They can be tail states, and they and the film's own traps can lie on the miscoordinated atoms that a fast quench leaves. U is the level at which a charge gains an electron less that at which it loses one. It is given only at sites where every carrier is on or beside the defect, so its mean needn't be the difference of the mean levels. A carrier counts as spread if under about half of it lies in a sphere of 15 atoms' volume. So small a cell can't hold a shallow, hydrogen-like state. A state with no unpaired electron is spin-restricted. Each method has its own state of each charge, which is the lowest that it found, except that one with a spread carrier has to be 0.7 eV lower to count, and one with a carrier trapped elsewhere 0.5 eV. Charges that weren't tried can be lower, as the film itself can trap further carriers. A bond is any contact within 0.45 Å of the covalent radii's sum that no third atom bridges at over 80°. Formation energies have the Fermi level at the method's own valence edge, and exchange atoms with α-Ga. They leave out what the glass itself gained, where undoing the defect shows a gain. An atom's spin or share is that in its Voronoi cell.", "charges_tried": ["−1", "−2", "−3"], "site": "2 of 6", "place_angstrom": [4.63, 1.23, 5.63], "bonds_of_the_Ga_that_was_there_in_r2scan": "O at 1.82, O at 1.86, O at 1.91, O at 1.95, O at 2.09 Å", "the_host_cells_atoms_by_number_of_bonds_in_r2scan": {"Ga": {"4": 19, "5": 19, "6": 4}, "O": {"2": 2, "3": 53, "4": 8}}, "structure_before_relaxing_made_from_the_r2scan_host": {"lattice_angstrom": [[10.772, 0.074, 0.26], [0.074, 10.744, 0.221], [0.26, 0.223, 10.659]], "positions_angstrom": {"Ga1": [8.66, 9.15, 8.93], "Ga2": [5.09, 0.14, 0.2], "Ga3": [2.61, 4.61, 4.23], "Ga4": [6.27, 3.37, 10.54], "Ga5": [1.39, 2.46, 10.1], "Ga6": [2.58, 6.67, 6.36], "Ga7": [7.23, 2.0, 4.93], "Ga8": [5.84, 1.56, 8.2], "Ga9": [10.03, 5.46, 1.34], "Ga10": [8.7, 2.37, 1.81], "Ga11": [0.92, 3.1, 2.36], "Ga12": [4.9, 5.85, 9.79], "Ga13": [5.24, 5.26, 2.27], "Ga14": [0.95, 8.96, 5.02], "Ga15": [7.4, 4.46, 7.57], "Ga16": [3.65, 9.39, 5.98], "Ga17": [5.76, 6.94, 7.0], "Ga18": [5.61, 9.08, 8.8], "Ga19": [10.11, 10.98, 7.26], "Ga20": [9.74, 5.95, 9.29], "Ga21": [10.93, 10.79, 10.36], "Ga22": [0.41, 8.39, 1.91], "Ga23": [4.31, 2.28, 2.69], "Ga24": [1.49, 1.57, 4.85], "Ga25": [3.27, 7.55, 3.47], "Ga26": [2.95, 7.79, 0.25], "Ga27": [2.09, 5.26, 9.38], "Ga28": [6.81, 7.63, 3.38], "Ga29": [5.12, 10.07, 3.13], "Ga30": [4.14, 4.08, 7.22], "Ga31": [7.16, 9.95, 5.97], "Ga32": [2.99, 10.2, 9.19], "Ga33": [10.86, 6.23, 4.3], "Ga34": [8.72, 1.88, 9.46], "Ga35": [8.7, 7.21, 5.88], "Ga36": [10.79, 3.38, 7.6], "Ga37": [7.86, 4.56, 4.27], "Ga38": [0.92, 8.17, 8.23], "Ga39": [8.25, 9.91, 1.34], "Ga40": [9.87, 0.3, 3.76], "Ga41": [7.17, 7.0, 0.48], "O42": [4.91, 7.31, 8.68], "O43": [9.12, 5.75, 4.71], "O44": [6.49, 4.9, 9.56], "O45": [9.9, 7.72, 8.8], "O46": [0.0, 9.32, 3.41], "O47": [5.4, 2.18, 4.23], "O48": [10.19, 9.26, 0.9], "O49": [7.25, 8.33, 9.73], "O50": [1.88, 8.6, 6.65], "O51": [7.67, 6.41, 7.15], "O52": [7.63, 8.35, 4.84], "O53": [10.49, 6.78, 2.52], "O54": [9.76, 1.83, 7.86], "O55": [1.87, 6.68, 4.57], "O56": [4.22, 7.48, 5.95], "O57": [7.63, 2.39, 0.34], "O58": [6.4, 0.94, 6.41], "O59": [3.78, 5.7, 3.22], "O60": [2.92, 0.62, 5.48], "O61": [0.81, 2.96, 5.79], "O62": [2.79, 2.83, 3.59], "O63": [4.08, 10.0, 7.77], "O64": [4.41, 2.29, 7.21], "O65": [3.24, 6.23, 10.67], "O66": [2.99, 4.82, 6.01], "O67": [8.68, 9.83, 7.24], "O68": [0.93, 4.59, 3.46], "O69": [6.25, 10.74, 9.34], "O70": [5.49, 6.38, 0.83], "O71": [2.75, 9.14, 4.31], "O72": [7.65, 3.6, 5.84], "O73": [6.44, 10.37, 1.71], "O74": [6.34, 8.75, 7.12], "O75": [7.81, 8.09, 1.88], "O76": [0.24, 10.02, 8.37], "O77": [5.3, 10.18, 4.97], "O78": [8.8, 10.69, 10.13], "O79": [8.27, 0.46, 4.75], "O80": [1.9, 0.68, 9.81], "O81": [10.39, 1.86, 10.51], "O82": [0.31, 10.75, 5.48], "O83": [5.05, 8.21, 3.03], "O84": [5.1, 2.04, 10.06], "O85": [1.62, 6.39, 7.92], "O86": [5.66, 5.04, 6.9], "O87": [9.98, 3.72, 1.88], "O88": [4.32, 9.54, 10.5], "O89": [10.46, 7.62, 5.7], "O90": [0.43, 1.56, 3.26], "O91": [6.69, 5.75, 3.37], "O92": [9.4, 4.57, 8.15], "O93": [3.77, 4.57, 8.93], "O94": [4.09, 0.6, 1.95], "O95": [7.28, 2.7, 8.48], "O96": [0.46, 5.71, 10.17], "O97": [2.0, 8.68, 9.66], "O98": [8.96, 0.56, 2.13], "O99": [8.76, 5.98, 10.94], "O100": [7.85, 2.97, 3.35], "O101": [5.19, 3.55, 1.62], "O102": [2.24, 8.05, 1.91], "O103": [1.3, 3.58, 8.66], "O104": [1.89, 3.05, 0.83]}}, "gap_in_hse06_ev": 3.72, "gap_in_r2scan_ev": 2.51, "levels": [{"charges": "−1/−2", "above_valence_edge_in_hse06_ev": 2.7, "below_conduction_edge_in_hse06_ev": 1.02, "above_valence_edge_in_r2scan_ev": 1.57}, {"charges": "−2/−3", "above_valence_edge_in_hse06_ev": 2.74, "below_conduction_edge_in_hse06_ev": 0.98, "above_valence_edge_in_r2scan_ev": 1.96}], "vertical_levels": [{"from_charge": "−2", "to_charge": "−1", "above_valence_edge_in_hse06_ev": 0.42, "below_conduction_edge_in_hse06_ev": 3.3}, {"from_charge": "−2", "to_charge": "−3", "above_valence_edge_in_hse06_ev": 4.64, "below_conduction_edge_in_hse06_ev": -0.92, "notes_on_hse06": ["Here it lies within the conduction band."]}, {"from_charge": "−3", "to_charge": "−2", "above_valence_edge_in_hse06_ev": 0.88, "below_conduction_edge_in_hse06_ev": 2.84}], "u_by_charge_in_hse06_ev": {"−2": 0.04}, "states_in_hse06": [{"charge": "−1", "unpaired_electrons": 0, "carriers": "on or beside the defect", "lowest_of_the_charges_tried_at_fermi_levels": "below 2.70 eV", "formation_energy_in_r2scan_ev": 7.47, "correction_included_in_hse06_ev": 0.31, "Ga_atoms_that_moved_over_1.2_angstrom_and_may_have_moved_the_defect": 4, "new_bonds_between_anions": ["O63–O64 at 1.45 Å"], "other_minima": [{"uncorrected_energy_over_this_in_hse06_ev": 0.6, "unpaired_electrons": 0}, {"uncorrected_energy_over_this_in_hse06_ev": 1.0, "unpaired_electrons": 2}], "unpaired_electrons_tried_in_either_method": [0, 2], "starts": {"HSE06": 3, "r²SCAN": 34}, "largest_force_ev_per_angstrom": 0.052, "relaxed_positions_of_atoms_that_moved_over_0.15_angstrom": {"Ga1": [8.89, 9.13, 8.88], "Ga2": [4.88, -0.88, 1.56], "Ga3": [2.71, 4.61, 4.11], "Ga4": [6.32, 3.18, 10.37], "Ga5": [1.23, 2.39, 10.17], "Ga8": [6.0, 1.32, 7.74], "Ga11": [1.06, 3.02, 2.5], "Ga15": [7.37, 4.69, 7.59], "Ga16": [3.7, 9.38, 5.65], "Ga18": [5.66, 8.94, 9.2], "Ga19": [9.62, 11.05, 6.83], "Ga21": [11.38, 10.46, 10.23], "Ga22": [0.25, 8.34, 1.9], "Ga23": [3.77, 2.35, 1.57], "Ga24": [1.46, 1.38, 5.11], "Ga25": [3.18, 7.56, 3.26], "Ga26": [2.82, 7.84, 0.1], "Ga28": [6.66, 7.78, 3.35], "Ga29": [4.55, 11.73, 4.33], "Ga31": [6.84, 9.78, 6.0], "Ga32": [3.86, 11.68, 9.67], "Ga34": [8.72, 1.66, 9.5], "Ga35": [8.73, 7.45, 5.98], "Ga36": [10.66, 3.25, 7.66], "Ga37": [7.77, 4.73, 4.42], "Ga40": [10.02, 0.37, 3.6], "O43": [9.08, 5.88, 4.85], "O44": [6.49, 4.78, 9.37], "O45": [9.96, 7.57, 8.69], "O47": [5.67, 2.28, 4.28], "O50": [2.06, 8.64, 6.63], "O51": [7.59, 6.59, 7.14], "O54": [9.53, 1.75, 7.77], "O57": [7.8, 2.52, 0.29], "O58": [6.92, 0.8, 6.33], "O59": [3.77, 5.75, 3.07], "O60": [3.09, 0.6, 5.3], "O61": [0.82, 2.85, 5.92], "O62": [2.98, 2.95, 3.28], "O63": [3.35, 12.57, 8.09], "O67": [8.6, 9.47, 7.03], "O69": [5.23, 10.75, 8.9], "O70": [5.61, 6.26, 0.75], "O71": [2.62, 9.09, 4.16], "O72": [7.63, 3.69, 5.96], "O73": [6.58, 10.55, 1.73], "O74": [5.95, 8.89, 7.3], "O76": [-0.1, 9.89, 8.31], "O78": [8.42, 10.61, 10.02], "O79": [8.84, 0.88, 4.9], "O80": [2.1, 0.71, 10.04], "O81": [10.47, 1.48, 10.31], "O82": [0.42, 10.64, 5.67], "O83": [4.94, 8.27, 2.84], "O84": [4.76, 2.07, 10.51], "O87": [10.21, 3.56, 1.73], "O88": [4.56, 9.23, 10.84], "O90": [0.69, 1.45, 3.35], "O94": [3.98, 0.61, 2.32], "O95": [7.05, 2.36, 8.74], "O97": [1.8, 8.81, 9.69], "O100": [8.05, 3.2, 3.43], "O101": [5.19, 3.62, 1.39], "O102": [2.07, 8.02, 1.78], "O103": [1.09, 3.59, 8.8], "O104": [1.99, 2.83, 0.89]}}, {"charge": "−2", "unpaired_electrons": 1, "carriers": "on or beside the defect", "lowest_of_the_charges_tried_at_fermi_levels": "above 2.70 eV and below 2.74 eV", "formation_energy_in_r2scan_ev": 9.04, "correction_included_in_hse06_ev": 0.94, "Ga_atoms_that_moved_over_1.2_angstrom_and_may_have_moved_the_defect": 4, "atoms_with_most_spin": [{"atom": "O63", "spin": 0.61, "from_where_the_vacancy_was_made_angstrom": 3.9, "bonds": "Ga at 1.89, Ga at 1.91 Å"}, {"atom": "O80", "spin": 0.43, "from_where_the_vacancy_was_made_angstrom": 5.8, "bonds": "Ga at 1.93, Ga at 1.94, Ga at 2.18 Å"}], "other_minima": [{"uncorrected_energy_over_this_in_hse06_ev": 0.55, "unpaired_electrons": 1}, {"uncorrected_energy_over_this_in_hse06_ev": 0.67, "unpaired_electrons": 1}], "unpaired_electrons_tried_in_either_method": [1], "starts": {"HSE06": 3, "r²SCAN": 21}, "largest_force_ev_per_angstrom": 0.039, "relaxed_positions_of_atoms_that_moved_over_0.15_angstrom": {"Ga1": [8.94, 9.16, 8.91], "Ga2": [4.9, -0.84, 1.72], "Ga3": [2.71, 4.61, 4.12], "Ga4": [6.29, 3.08, 10.35], "Ga5": [1.42, 2.31, 10.01], "Ga8": [5.78, 1.39, 7.72], "Ga11": [1.05, 3.04, 2.44], "Ga15": [7.34, 4.72, 7.58], "Ga16": [3.66, 9.41, 5.65], "Ga18": [5.72, 8.98, 9.12], "Ga19": [9.55, 11.1, 6.81], "Ga21": [11.44, 10.49, 10.3], "Ga23": [3.75, 2.33, 1.57], "Ga24": [1.4, 1.43, 5.13], "Ga25": [3.18, 7.55, 3.29], "Ga26": [2.83, 7.86, 0.12], "Ga28": [6.68, 7.75, 3.35], "Ga29": [4.5, 11.82, 4.42], "Ga31": [6.84, 9.84, 5.98], "Ga32": [3.84, 11.22, 10.08], "Ga34": [8.73, 1.65, 9.5], "Ga35": [8.72, 7.48, 6.0], "Ga36": [10.65, 3.27, 7.7], "Ga37": [7.78, 4.72, 4.41], "Ga40": [10.01, 0.4, 3.6], "O43": [9.07, 5.89, 4.86], "O44": [6.47, 4.72, 9.36], "O45": [9.96, 7.58, 8.67], "O47": [5.68, 2.32, 4.21], "O50": [2.04, 8.68, 6.62], "O51": [7.6, 6.6, 7.15], "O54": [9.5, 1.78, 7.76], "O57": [7.8, 2.53, 0.29], "O58": [6.9, 0.83, 6.39], "O59": [3.78, 5.74, 3.08], "O60": [3.01, 0.62, 5.32], "O61": [0.81, 2.89, 5.95], "O62": [2.97, 2.95, 3.28], "O63": [2.44, 11.92, 9.03], "O64": [4.46, 2.34, 7.04], "O67": [8.61, 9.49, 7.05], "O69": [5.09, 10.69, 8.82], "O70": [5.61, 6.26, 0.73], "O71": [2.61, 9.1, 4.15], "O72": [7.62, 3.71, 5.97], "O73": [6.63, 10.53, 1.84], "O74": [6.01, 8.87, 7.26], "O76": [-0.07, 9.89, 8.38], "O78": [8.44, 10.61, 10.07], "O79": [8.77, 0.85, 4.88], "O80": [2.09, 0.4, 10.81], "O81": [10.56, 1.51, 10.24], "O82": [0.37, 10.68, 5.66], "O83": [4.95, 8.26, 2.87], "O84": [4.74, 1.9, 10.58], "O86": [5.6, 5.19, 6.85], "O87": [10.18, 3.62, 1.75], "O88": [4.5, 9.41, 10.9], "O90": [0.65, 1.52, 3.37], "O94": [3.97, 0.62, 2.41], "O95": [6.99, 2.22, 8.81], "O97": [1.87, 8.83, 9.66], "O98": [9.05, 0.71, 2.07], "O100": [8.06, 3.19, 3.45], "O101": [5.15, 3.61, 1.33], "O102": [2.08, 7.98, 1.8], "O103": [1.05, 3.7, 8.81], "O104": [2.01, 2.86, 0.84]}}, {"charge": "−3", "unpaired_electrons": 0, "lowest_of_the_charges_tried_at_fermi_levels": "above 2.74 eV", "formation_energy_in_r2scan_ev": 11.01, "correction_included_in_hse06_ev": 2.01, "Ga_atoms_that_moved_over_1.2_angstrom_and_may_have_moved_the_defect": 2, "other_minima": [{"uncorrected_energy_over_this_in_hse06_ev": 0.08, "unpaired_electrons": 0}], "unpaired_electrons_tried_in_either_method": [0], "starts": {"HSE06": 2, "r²SCAN": 14}, "largest_force_ev_per_angstrom": 0.032, "relaxed_positions_of_atoms_that_moved_over_0.15_angstrom": {"Ga1": [8.9, 9.17, 8.82], "Ga2": [5.03, 0.09, 0.46], "Ga4": [6.3, 3.34, 10.38], "Ga8": [5.8, 1.37, 7.87], "Ga13": [5.26, 5.44, 2.25], "Ga19": [9.62, 11.17, 6.77], "Ga23": [3.78, 2.5, 1.55], "Ga24": [1.51, 1.45, 4.97], "Ga28": [6.64, 7.9, 3.33], "Ga29": [4.58, 11.48, 4.09], "Ga31": [6.9, 9.85, 5.96], "Ga37": [7.77, 4.68, 4.33], "Ga40": [10.0, 0.41, 3.6], "Ga41": [7.28, 7.11, 0.48], "O44": [6.56, 4.91, 9.43], "O45": [9.93, 7.54, 8.7], "O47": [5.65, 2.1, 4.04], "O49": [7.44, 8.43, 9.7], "O54": [9.64, 1.78, 7.78], "O57": [7.73, 2.57, 0.28], "O58": [6.79, 0.85, 6.4], "O60": [3.13, 0.71, 5.14], "O62": [2.89, 3.03, 3.2], "O64": [4.31, 2.22, 7.39], "O67": [8.66, 9.63, 7.04], "O69": [6.04, 10.84, 9.4], "O70": [5.61, 6.42, 0.72], "O73": [6.56, 10.54, 1.65], "O76": [-0.04, 9.83, 8.38], "O77": [5.31, 9.98, 4.95], "O79": [8.75, 0.86, 4.87], "O80": [1.87, 0.63, 9.66], "O81": [10.43, 1.86, 10.35], "O82": [0.44, 10.73, 5.65], "O83": [4.96, 8.07, 2.81], "O84": [4.92, 2.09, 10.55], "O87": [10.16, 3.66, 1.78], "O90": [0.64, 1.52, 3.27], "O94": [3.97, 0.71, 2.06], "O95": [7.09, 2.61, 8.57], "O100": [8.0, 3.15, 3.37], "O101": [5.12, 3.85, 1.34], "O104": [2.0, 2.85, 0.79]}}]}